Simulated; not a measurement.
{"formula": "K2Cr2O7", "space_group": "P-1", "property": "effective masses", "method": {"name": "r²SCAN without spin–orbit coupling or phonons, as the bare bands' conductivity masses, averaged over each edge's carriers at 300 K", "program": "The DFT code and BoltzTraP2 26.3.1"}, "notes": ["A carrier's mass is the harmonic mean over directions.", "The distance to the next band is the least at one k-point, among the states within 0.1 eV of the edge.", "A density-of-states mass gives the effective density of states at 300 K, and can lie under the conductivity mass where a band isn't parabolic.", "Values are capped at 50 mₑ. A heavier mass is only rough, and the interpolation's noise can make it far too light.", "Coordinates of k are in the reciprocal axes of the conventional cell.", "The remaining notes are on the crystal's structure and ground state.", "In a chromate or an alkali metal's vanadate, the gap in r²SCAN can be too wide, as four were by 15 to 23% in our tests."], "caution": "Some of these results are doubtful; see the notes after them.", "values": {"electron_mass_mₑ": 41, "electron_masses_by_direction_mₑ": {"at 10° from [1−10]": 27, "at 15° from [110]": 39, "at 3° from c": "over 50"}, "electron_density_of_states_mass_mₑ": 20, "effective_density_of_conduction_states_at_300_K_per_cm3": 2.3e+21, "conduction_bottom_at": "zone-boundary point k = (0, 0.5, −0.5)", "distance_to_the_next_conduction_band_eV": 0.0, "hole_mass_mₑ": 35, "hole_masses_by_direction_mₑ": {"at 2° from the normal to the bc plane": 16, "at 4° from [01−1]": "over 50", "at 28° from [011]": "over 50"}, "hole_density_of_states_mass_mₑ": 16, "effective_density_of_valence_states_at_300_K_per_cm3": 1.5e+21, "valence_top_at": "near k = (0.43, 0.06, 0.33)", "distance_to_the_next_valence_band_eV": 0.0}, "structure": {"cell": {"a": 7.376, "b": 7.397, "c": 13.388, "alpha": 94.68, "beta": 98.27, "gamma": 90.5}, "sites": [["K", "2i", 0.1222, 0.1474, 0.14], ["K", "2i", 0.2575, 0.2577, 0.8464], ["K", "2i", 0.296, 0.8357, 0.6409], ["K", "2i", 0.3374, 0.581, 0.341], ["Cr", "2i", 0.1874, 0.069, 0.3891], ["Cr", "2i", 0.1914, 0.3421, 0.583], ["Cr", "2i", 0.1997, 0.6801, 0.0868], ["Cr", "2i", 0.3994, 0.7236, 0.8954], ["O", "2i", 0.0271, 0.9828, 0.3037], ["O", "2i", 0.043, 0.4317, 0.6469], ["O", "2i", 0.0297, 0.8086, 0.0533], ["O", "2i", 0.0787, 0.2038, 0.4772], ["O", "2i", 0.1303, 0.5143, 0.1428], ["O", "2i", 0.2658, 0.8804, 0.8532], ["O", "2i", 0.2905, 0.5955, 0.977], ["O", "2i", 0.302, 0.9132, 0.4442], ["O", "2i", 0.3116, 0.4978, 0.544], ["O", "2i", 0.3206, 0.1963, 0.3374], ["O", "2i", 0.3273, 0.2168, 0.6517], ["O", "2i", 0.3534, 0.7979, 0.1621], ["O", "2i", 0.4134, 0.1894, 0.0436], ["O", "2i", 0.4391, 0.5864, 0.8016]], "relaxed_in": "r²SCAN", "starting_structure": "a measured one from the Crystallography Open Database"}, "ground_state": {"method": "r²SCAN", "program": "dft", "energy_above_hull_meV_per_atom": 0, "magnetic_order": "none"}, "notes_on_the_results": {"notes": ["The conduction band comes within 0.02 eV of its bottom at a point near k = (0.43, 0.06, 0.33) too.", "Electrons, whose edge lies at the zone-boundary point k = (0, 0.5, −0.5): 26.9 mₑ at 10° from [1−10], 38.8 at 15° from [110] and 94 at 3° from c, with a harmonic mean of 40.8. Their band comes within 0.02 eV of that edge at a point near k = (0.43, 0.06, 0.33), where the gap counts as direct. Their density-of-states mass, with all bands and valleys, is 20.2 mₑ. At the edge's own wavevector, the next band lies 0.09 eV higher. Among the states within 0.1 eV of the edge, that vertical distance falls to zero.", "Holes, whose edge lies at a point near k = (0.43, 0.06, 0.33): 15.5 mₑ at 2° from the normal to the bc plane, 82 at 4° from [01−1] and 120 at 28° from [011], with a harmonic mean of 35.2. Their density-of-states mass, with all bands and valleys, is 15.6 mₑ. At the edge's own wavevector, the next band lies 0.04 eV lower. Among the states within 0.1 eV of the edge, that vertical distance falls to zero.", "A check of the slopes at some points suggests that the interpolation makes the electrons about 13% too heavy."], "on_the_method": {"known_error": "We have no test on bands as narrow as its electrons' and holes', whose masses depend strongly on the functional, and whose real carriers often hop as small polarons."}}, "run_times": {"this_property": ["r²SCAN single point with band energies, 4 runs (44 atoms, 18 k-points): from 27 s (bands at 46 k-points) to 1.7 min (bands at 320 k-points) on 16 vCPUs (AMD EPYC), summing to 5.0 min.", "BoltzTraP2, band interpolation and Boltzmann transport (44 atoms, 24 bands, 167 irreducible k-points): 6 s on 4 vCPUs (AMD EPYC).", "Together these used 80 vCPU-minutes."]}}